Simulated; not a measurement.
{"formula": "KYb(BH4)4", "space_group": "C2/c", "property": "dielectric response", "method": {"name": "r²SCAN finite displacements for the vibrations and the Born charges, by forces and Berry phases, and HSE06 perturbation theory for the electronic permittivity, at 0 K, in its magnetic order and averaged over that order's domains", "program": "dft", "known_error": "In our tests of this method on magnetic insulators in which HSE06 gave a value, most of them with a U, the electronic permittivity was typically 5% from the measured one (12 crystals, whose mean errors reached 10%), and the static one typically 7% (15, many measured at room temperature, whose mean errors reached 21%)."}, "notes": ["Perturbation theory here doesn't take r²SCAN with spin, so the electronic permittivity is HSE06's, on the same structure.", "Harmonic stretches of bonds to H lie several per cent above the real ones.", "The indices and the reflectance, at normal incidence, hold well below the gap and above the vibrations, and the polarisability is by Clausius and Mossotti's relation. A single permittivity is a mean over directions, and the single index and the reflectance follow from the mean electronic permittivity. The principal indices are listed lowest first, and the birefringence is their spread.", "Tensors have x along a and y in the plane of a and b, and a Born tensor is that of the atom at its site's listed position, with a row for each direction of the field. An element's sites are numbered in the structure's order.", "The listed frequencies are harmonic, at Γ and transverse, with each degenerate set given once. Stability away from Γ wasn't calculated.", "The values leave out spin–orbit coupling.", "The remaining notes are on the crystal's structure and ground state.", "r²SCAN binds trivalent Yb too weakly, by about 0.6 eV for each Yb atom beyond its usual error, and divalent YbCl₂ by 0.4, in our tests against measurement. It also puts Yb's filled 4f levels too high, which narrows the gap of a compound of divalent Yb or closes it.", "Beside the open 4f shell of trivalent Ce, Eu or Yb, the gap in r²SCAN usually opens at the 4f levels, and was 4 to 8 times too narrow in our tests on five oxides.", "With spin–orbit coupling a gap in r²SCAN is usually too narrow, so it needn't be nearer the real one than the gap without.", "r²SCAN can choose the wrong magnetic order, or give one to a crystal that really has none."], "caution": "Some of these results are doubtful; see the notes after them.", "values": {"static_permittivity": null, "electronic_permittivity": 2.28, "ionic_permittivity": null, "refractive_index": 1.51, "principal_refractive_indices": [1.509, 1.509, 1.511], "birefringence": 0.002, "reflectance_below_the_gap": 0.041, "electronic_polarisability_Å3_per_formula_unit": 17.7, "static_permittivity_tensor": null, "electronic_permittivity_tensor": [[2.28, 0, 0], [0, 2.28, 0], [0, 0, 2.28]], "born_charges_e": [{"site": "K", "mean": 1.23, "tensor": [[1.26, -0.01, 0.01], [-0.01, 1.24, -0.15], [0, 0.14, 1.18]]}, {"site": "Yb", "mean": 2.41, "tensor": [[2.39, 0, -0.02], [0, 2.41, 0], [-0.02, 0, 2.42]]}, {"site": "B1", "mean": 0.14, "tensor": [[0.16, -0.03, 0.01], [0.04, 0.09, 0.02], [0.1, 0.13, 0.16]]}, {"site": "B2", "mean": 0.13, "tensor": [[0.09, 0.13, 0.08], [-0.03, 0.21, 0], [0.01, -0.03, 0.08]]}, {"site": "H1", "mean": -0.2, "tensor": [[-0.06, 0.01, 0], [0.01, -0.23, -0.21], [0.01, -0.2, -0.33]]}, {"site": "H2", "mean": -0.28, "tensor": [[-0.09, -0.03, 0], [-0.01, -0.48, 0.09], [-0.05, 0.22, -0.26]]}, {"site": "H3", "mean": -0.27, "tensor": [[-0.24, 0.06, 0.09], [0.03, -0.23, 0.08], [0.14, 0.06, -0.34]]}, {"site": "H4", "mean": -0.28, "tensor": [[-0.24, 0.01, -0.11], [-0.03, -0.22, -0.12], [-0.2, -0.19, -0.37]]}, {"site": "H5", "mean": -0.26, "tensor": [[-0.37, 0.07, 0.13], [0.09, -0.17, -0.01], [0.09, 0.05, -0.24]]}, {"site": "H6", "mean": -0.22, "tensor": [[-0.4, 0.23, -0.01], [0.2, -0.17, 0], [-0.01, -0.01, -0.09]]}, {"site": "H7", "mean": -0.29, "tensor": [[-0.37, -0.17, -0.16], [-0.13, -0.19, -0.04], [-0.08, 0.02, -0.3]]}, {"site": "H8", "mean": -0.28, "tensor": [[-0.3, -0.19, -0.05], [-0.08, -0.44, 0.03], [-0.01, 0.04, -0.11]]}], "infrared_active_frequencies_cm-1": [37, 38, 39, 73, 80, 99, 106, 110, 134, 145, 158, 185, 188, 200, 203, 208, 213, 215, 380, 396, 400, 432, 434, 459, 474, 478, 516, 534, 560, 591, 1080, 1081, 1089, 1092, 1100, 1102, 1109, 1111, 1196, 1202, 1204, 1232, 1245, 1255, 1260, 1267, 1268, 1279, 1285, 1287, 2286, 2293, 2297, 2299, 2303, 2307, 2324, 2324, 2327, 2334, 2369, 2370, 2562, 2576, 2584, 2589], "permittivity_that_each_adds": null, "other_optical_frequencies_cm-1": [37, 40, 44, 78, 98, 123, 153, 162, 184, 196, 200, 202, 208, 211, 217, 376, 392, 410, 434, 440, 464, 476, 480, 517, 529, 563, 590, 1080, 1081, 1089, 1092, 1100, 1104, 1110, 1114, 1196, 1201, 1205, 1232, 1246, 1256, 1259, 1266, 1268, 1281, 1284, 1288, 2288, 2292, 2297, 2300, 2302, 2307, 2322, 2325, 2329, 2334, 2367, 2376, 2562, 2578, 2584, 2585], "highest_polar_longitudinal_frequency_cm-1": 2592}, "structure": {"cell": {"a": 8.298, "b": 12.412, "c": 9.612, "beta": 90.37}, "sites": [["K", "4a", 0, 0, 0], ["Yb", "4e", 0, 0.3659, 0.25], ["B", "8f", 0.0009, 0.2575, 0.0416], ["B", "8f", 0.237, 0.4817, 0.2508], ["H", "8f", 0.0053, 0.2087, 0.9344], ["H", "8f", 0.0201, 0.3545, 0.4807], ["H", "8f", 0.1084, 0.2283, 0.3805], ["H", "8f", 0.1285, 0.2509, 0.1086], ["H", "8f", 0.1407, 0.4905, 0.8403], ["H", "8f", 0.1468, 0.0391, 0.249], ["H", "8f", 0.1662, 0.4844, 0.1378], ["H", "8f", 0.2278, 0.1137, 0.7278]], "relaxed_in": "r²SCAN", "starting_structure": "a measured one from the Crystallography Open Database"}, "ground_state": {"method": "r²SCAN", "program": "dft", "energy_above_hull_meV_per_atom": 31, "magnetic_order": "antiferromagnetic", "kind_of_order_is_decided_in_this_method": false}, "notes_on_the_results": {"notes": ["The static permittivity is too unsure to count as a result. A polar vibration, at 39 cm⁻¹, is too near zero to tell whether the crystal would distort, since for such a vibration a real frequency under 53 cm⁻¹ can't be told from an imaginary one. As calculated, the static permittivity would be 3.83 along b, and from 3.86 to 7.05 in the plane of a and c, with a mean of 4.91. The lowest vibration that adds 0.1 or more is at 38 cm⁻¹ (kinetic energy 61% K, 25% B and 12% H). The polar vibrations' mean frequency, weighted by what each adds and taken over inverse squares, is only roughly 52 cm⁻¹.", "The lowest optical vibration's kinetic energy is 83% K and 12% B, and the highest one's 91% H.", "Where the gap without exact exchange is narrow or closed, as it is here, HSE06's electronic permittivity can be far off.", "The structure's symmetry forbids piezoelectricity.", "For comparison, the crystal was relaxed again and calculated wholly in PBEsol, with a U of 5.4 eV on Yb. Its volume there is 1.5% smaller. Its gap on the k-mesh is then 1.64 eV. That gives a mean electronic permittivity of 2.46 and no firm static one, with the lowest vibration at 32 cm⁻¹. That relaxation, and any run in PBEsol with phonons or Berry phases, count in this record's times, but not in its values.", "The remaining notes are on the crystal's structure and ground state.", "The crystal's relaxation began in space group Cmcm with 44 atoms in the primitive cell, and didn't keep that symmetry.", "The magnetic order is undecided, since the lowest states are too close to rank with confidence.", "The gap depends on the order: in r²SCAN and on the same k-points, another state, with a net moment of 1.0 μB per formula unit, has a gap that is 0.06 eV narrower."]}, "run_times": {"this_property": ["r²SCAN finite-difference Γ-point phonons with their ground state (44 atoms, 60 k-points, spin-polarised): 9.6 h on 16 vCPUs (Intel Xeon).", "r²SCAN finite-difference Γ-point phonons with their ground state (44 atoms, 192 k-points, spin-polarised): 5.5 h on 32 vCPUs (AMD EPYC).", "r²SCAN single point with Berry-phase polarisation, 133 runs (44 atoms, 100 k-points, spin-polarised): 2.8 to 14 min each on 16 vCPUs, summing to 14 h.", "HSE06 single point (44 atoms, 3×3×3 k-mesh, spin-polarised): 23 min on 16 vCPUs (Intel Xeon).", "HSE06 DFPT permittivity and Born charges with their ground state (44 atoms, 3×3×3 k-mesh, spin-polarised): 55 min on 32 vCPUs (Intel Xeon).", "PBEsol+U single point, 4 runs (spin-polarised): from 63 s (88 atoms, 12 k-points) to 3.9 min (88 atoms, 45 k-points) on 16 vCPUs (AMD EPYC), summing to 7.3 min.", "PBEsol+U search for the lowest filling of the orbitals (88 atoms, 4 k-points, spin-polarised, light settings): 82 s on 16 vCPUs (AMD EPYC).", "PBEsol+U relaxation (88 atoms, 12 k-points, spin-polarised, 8 steps): 6.0 min on 16 vCPUs (AMD EPYC).", "PBEsol+U single point with band energies, 3 runs (44 atoms, 80 k-points, spin-polarised): from 67 s (bands at 30 k-points) to 1.8 min (bands at 108 k-points) on 16 vCPUs (AMD EPYC), summing to 4.2 min.", "PBEsol+U DFPT Γ-point phonons, permittivity and Born charges with their ground state (44 atoms, 48 k-points, 4×4×4 k-mesh for the field's response in a reduced basis, spin-polarised): 4.5 h on 16 vCPUs (Intel Xeon).", "Together these used 667 vCPU-hours."]}}